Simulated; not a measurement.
{"formula": "NaPrO2", "space_group": "I4_1/amd", "property": "refractive index and optical absorption", "method": {"name": "r²SCAN by independent particles, moved to HSE06's gap, without excitons, local fields, phonons or spin–orbit coupling", "program": "our DFT code"}, "notes": ["The 4f electrons of Pr are held in the core, so every transition from or to them is missing, and the real crystal can absorb light below these onsets.", "The remaining notes are on the crystal's structure and ground state.", "Pr is calculated as trivalent, with its 4f electrons held in the core, so their moment and levels are left out. Its PAW file is pslibrary's, regenerated with an added f projector that was set by agreement with VASP.", "The gap in r²SCAN is usually too narrow, but the 4f levels that are left out, above all Pr's and Tb's, can really lie inside a wide gap, and make the real one narrower still."], "caution": "The crystal's structure or ground state is in some doubt; see the notes after the results.", "values": {"refractive_index_at_long_wavelengths": 1.87, "electronic_permittivity": 3.49, "refractive_index_at_589_nm": 1.9, "refractive_index_at_589_nm_by_polarisation": {"across c": 1.9, "along c": 1.92}, "birefringence_at_long_wavelengths": 0.025, "birefringence_at_589_nm": 0.027, "abbe_number": 33, "onset_of_direct_absorption_at_1_per_μm_eV": 4.97, "onset_above_band_gap_eV": 0.23, "onset_of_direct_absorption_at_10_per_μm_eV": 5.91, "direct_absorption_at_589_nm_per_μm": 0, "efficiency_of_an_ideal_solar_cell_0.5_μm_thick_by_direct_absorption_percent": 0.0}, "structure": {"origin_choice": 2, "cell": {"a": 4.784, "c": 11.135}, "sites": [["Na", "4a", 0, 0.75, 0.125], ["Pr", "4b", 0, 0.25, 0.375], ["O", "8e", 0, 0.25, 0.156]], "relaxed_in": "r²SCAN", "starting_structure": "a calculated one from the Materials Project"}, "ground_state": {"method": "r²SCAN", "program": "our DFT code", "energy_above_hull_meV_per_atom": 0, "magnetic_order_without_4f_moments": "none"}, "notes_on_the_results": {"notes": ["Every transition is moved up by 0.89 eV, which makes the least direct gap 4.78 eV, as in HSE06. The band gap in HSE06 is 4.74 eV, and without phonons nothing is absorbed between the two.", "The transition across r²SCAN's least direct gap, at Γ, is allowed: its Kane energy 2|p|²/m is 1.30 eV, as a mean over polarisations (1.9 across c and 0.00 along c). That is summed over the 2 transitions within about 0.03 eV of the lowest.", "Some polarisation reaches 1 per μm at 4.86 eV, and at 5.16 eV all of them do, a spread of 0.30 eV. By axis, it is first reached at 4.86 eV across c and 5.16 eV along c.", "Up to 12 eV, the mean ε₂, smoothed, has peaks of 5.2 at 7.1 eV, 5.6 at 7.7 eV, 4.2 at 10.2 eV and 3.6 at 10.9 eV.", "The onsets share the error of HSE06's gap. In our tests on crystals other than halides to which it gave 4 to 6 eV, HSE06 missed 14 measured band gaps by 0.4 eV on average, nearly always too narrow, and 28 edges of absorption by as much, either way.", "The remaining notes are on the crystal's structure and ground state.", "Learned potentials relaxed some other structures of this formula and put them higher, and DFT didn't calculate them, so one may still be lower."], "on_the_method": {"known_error": "We have no test with 4f electrons held in the core, and in our tests on 54 other crystals with direct gaps over 1.2 eV, it missed the refractive index measured below the gap by 3% on average."}}, "run_times": {"this_property": ["Our DFT code, HSE06 single point with band energies (8 atoms, 75 k-points, bands at 3 k-points): 33 s on 16 vCPUs (AMD EPYC).", "Our DFT code, r²SCAN single point with independent-particle optics, 2 runs (8 atoms, 128 k-points): 7 s (1 k-point for the optics, 26 empty bands) and 39 s (37 empty bands) on 4 vCPUs (AMD EPYC).", "Together these used 12 vCPU-minutes."]}}